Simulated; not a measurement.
{"formula": "ScTi2Cu4", "space_group": "I4/mmm", "property": "surface energy and work function", "of": {"face": "(1 0 1)", "termination": "Cu, with Ti at 0.41 Å beneath it as cut"}, "method": {"name": "r²SCAN on a slab", "program": "dft", "known_error": "In our r²SCAN tests, work functions were 0.2 eV too low on average and up to 0.7 (37 faces of 16 crystals), and five elements' mean surface energies within 21% of measurement; compounds' are untested."}, "notes": ["The surface stress is rough: in our test on one face of a metal, it went from 0.8 to 1.9 N/m with the mesh and the thickness.", "The cut breaks 15.5 Cu–Cu (2.56 to 3.08 Å), 12.4 Sc–Cu (2.71 Å), 12.4 Ti–Cu (2.64 Å), 12.4 Ti–Ti (2.80 to 3.16 Å) and 3.1 Sc–Sc (3.16 Å) bonds per nm², for the two new faces together.", "The slab is bare and stoichiometric. A learned potential (PET-OMat) chose its cut and starting positions, from which r²SCAN relaxed it. A reconstruction may have been missed, and no other thickness was tried."], "values": {"surface_energy_J_per_m2": 2.04, "work_function_eV": 3.93, "tensile_surface_stress_averaged_over_directions_N_per_m": 1.7, "outer_atoms_move_out_from_slab_middle_A": {"Cu": -0.12}}, "structure": {"cell": {"a": 3.162, "c": 20.154}, "sites": [["Sc", "2a", 0, 0, 0], ["Ti", "4e", 0, 0, 0.2917], ["Cu", "4e", 0, 0, 0.1384], ["Cu", "4e", 0, 0, 0.4237]], "relaxed_in": "r²SCAN", "starting_structure": "a calculated one, made by putting other elements into a structure from the Materials Project or the Crystallography Open Database and relaxing it with the learned potential PET-OMat", "slab": {"atoms": 28, "thickness_A": 12.5, "surface_cell": {"a": 3.16, "b": 10.32, "gamma": 98.8}}}, "ground_state": {"method": "r²SCAN", "program": "dft", "energy_above_hull_meV_per_atom": 13, "magnetic_order": "none"}, "notes_on_the_results": {"notes": ["Another cut of this face gives 2.12 J/m²."]}, "run_times": {"this_property": ["The learned potential PET-OMat, first guess at the structure, which DFT may not use (7 atoms): 14 s on 4 vCPUs (Intel Xeon).", "The learned potential PET-OMat, screening and relaxations of candidate slabs, 3 runs (at most 112 atoms): from 27 s (1 face) to 3.7 min (14 faces) on 16 vCPUs (AMD EPYC), summing to 4.9 min.", "r²SCAN relaxation in a fixed cell, 4 runs (cell with vacuum, 4 steps): from 24 s (14 atoms, 144 k-points) to 3.0 min (56 atoms, 24 k-points) on 16 vCPUs (Intel Xeon), summing to 5.9 min.", "r²SCAN single point, 4 runs: from 59 s (14 atoms, 1,134 k-points) to 2.8 min (56 atoms, 54 k-points, cell with vacuum) on 16 vCPUs (Intel Xeon), summing to 7.7 min.", "r²SCAN single point, 4 runs: from 83 s to 2.6 min (both of those: 7 atoms, 2,268 k-points) on 4 vCPUs (Intel Xeon), summing to 8.6 min.", "Together these used 5.5 vCPU-hours.", "These runs were for 4 cuts of its faces together."]}}